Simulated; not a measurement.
{"formula": "RhPd4Pt15", "space_group": "P4/mmm", "property": "Bader charges", "method": {"name": "r²SCAN, with Bader's analysis of the density", "program": "our DFT code", "known_error": "In our tests on over 100 crystals, our DFT code's and VASP's mean charges of an element differed by 0.01 e in the median, and by about 0.3 e at most, in perchlorates, where our DFT code's match a calculation with all the electrons."}, "notes": ["A Bader charge is not an oxidation state: in a salt it's usually smaller, and in an alloy it also counts how the atoms share the space.", "Our own script averages the atoms' charges, and gives any maximum of the density on a bond between two like atoms of a non-metal or metalloid to those atoms.", "Electrons between the atoms, as in an electride, count as an atom's unless the density has a maximum there.", "The values leave out spin–orbit coupling.", "The remaining notes are on the crystal's structure and ground state.", "The magnetic orders were compared without spin–orbit coupling, which is strong on Rh, and can change which is lowest.", "r²SCAN can give a metal moments that are too large, or that the real one lacks, and can choose the wrong order."], "values": {"mean_charges_e": {"Rh": 0.33, "Pd": 0.19, "Pt": -0.07}, "mean_basin_volumes_Å3": {"Rh": 13.3, "Pd": 13.5, "Pt": 15.7}}, "structure": {"cell": {"a": 3.924, "c": 19.674}, "sites": [["Rh", "1a", 0, 0, 0], ["Pd", "2g", 0, 0, 0.1992], ["Pd", "2g", 0, 0, 0.4], ["Pt", "1c", 0.5, 0.5, 0], ["Pt", "2e", 0, 0.5, 0.5], ["Pt", "2h", 0.5, 0.5, 0.1995], ["Pt", "2h", 0.5, 0.5, 0.3999], ["Pt", "4i", 0, 0.5, 0.0986], ["Pt", "4i", 0, 0.5, 0.2999]], "relaxed_in": "r²SCAN", "starting_structure": "a calculated one from the Alexandria database"}, "ground_state": {"method": "r²SCAN", "program": "our DFT code", "energy_above_hull_meV_per_atom": 3, "magnetic_order": "ferromagnetic"}, "notes_on_the_results": {"notes": ["The remaining notes are on the crystal's structure and ground state.", "Spin–orbit coupling takes the ground state's largest spin moment from 1.19 to 0.75 μB."]}, "run_times": {"this_property": ["Our DFT code, r²SCAN single point with Bader charges (20 atoms, 784 k-points, spin-polarised): 4.9 min on 16 vCPUs (Intel Xeon)."]}}